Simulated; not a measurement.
{"formula": "RbAgZn2Cl6", "space_group": "C2/c", "property": "Bader charges", "method": {"name": "r²SCAN+rVV10, with Bader's analysis of the density", "program": "our DFT code", "known_error": "In our tests on over 100 crystals, our DFT code's and VASP's mean charges of an element differed by 0.01 e in the median, and by about 0.3 e at most, in perchlorates, where our DFT code's match a calculation with all the electrons."}, "notes": ["Sites are numbered by element in the order of the structure's list, and are given only where an element's atoms differ by 0.05 e or more.", "A Bader charge is not an oxidation state: in a salt it's usually smaller, and in an alloy it also counts how the atoms share the space.", "Our own script averages the atoms' charges, and gives any maximum of the density on a bond between two like atoms of a non-metal or metalloid to those atoms.", "The remaining notes are on the crystal's structure and ground state.", "r²SCAN+rVV10 puts Cu's and Ag's filled d levels too high, so such a compound's gap is typically 1 to 2 eV too narrow, and can close."], "values": {"mean_charges_e": {"Rb": 0.88, "Ag": 0.61, "Zn": 1.18, "Cl": -0.64}, "charges_of_unlike_sites_e": {"Cl1": -0.61, "Cl2": -0.69, "Cl3": -0.62}, "mean_basin_volumes_Å3": {"Rb": 27.9, "Ag": 23.7, "Zn": 12.6, "Cl": 31.8}}, "structure": {"cell": {"a": 12.86, "b": 14.241, "c": 6.151, "beta": 97.16}, "sites": [["Rb", "4e", 0, 0.1073, 0.25], ["Ag", "4e", 0, 0.6904, 0.25], ["Zn", "8f", 0.1982, 0.4213, 0.237], ["Cl", "8f", 0.118, 0.2917, 0.0938], ["Cl", "8f", 0.1296, 0.0921, 0.7433], ["Cl", "8f", 0.1412, 0.4381, 0.5786]], "relaxed_in": "r²SCAN+rVV10", "starting_structure": "a calculated one from the Alexandria database"}, "ground_state": {"method": "r²SCAN+rVV10", "program": "our DFT code", "energy_above_hull_meV_per_atom": 42, "magnetic_order": "none"}, "notes_on_the_results": {"notes": ["The basins leave out 4% of the cell, where the density is under 0.001 electrons per bohr³."]}, "run_times": {"this_property": ["Our DFT code, r²SCAN+rVV10 single point with Bader charges (20 atoms, 72 k-points): 21 s on 16 vCPUs (Intel Xeon)."]}}